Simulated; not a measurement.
{"formula": "Y3Ni2B2N3", "space_group": "I4/mmm", "property": "electric field gradients and quadrupole couplings", "method": {"name": "r²SCAN", "program": "our DFT code", "known_error": "In our tests on 74 crystals, 83 quadrupole couplings of various elements lay typically 10% from the measured ones, and within 25% four times in five, though small ones can be far off."}, "notes": ["The gradients are for atoms at rest. Vzz is the tensor's principal value of largest size. A coupling is the size of eQVzz/h, for the isotope's tabulated quadrupole moment Q (Stone, IAEA, INDC(NDS)-0833, 2021). A site's number counts its element's sites in the structure's order.", "The gradient at Ni is less sure than the known error says. In our repeats of gradients over 0.3 × 10²¹ V/m² that passed our other checks, our DFT code's and VASP's sizes differed by over a quarter at 17 of 48 sites of Ni and 12 of 44 of Ir, against 4% of all others."], "values": {"sites": {"Y1": {"Vzz_1e21_V_per_m2": 0.05, "asymmetry": 0.0}, "Y2": {"Vzz_1e21_V_per_m2": -1.24, "asymmetry": 0.0}, "Ni": {"Vzz_1e21_V_per_m2": 0.44, "asymmetry": 0.0, "isotope": "61Ni", "quadrupole_coupling_size_MHz": 1.74, "highest_NQR_line_MHz": 0.868}, "B": {"Vzz_1e21_V_per_m2": -1.5, "asymmetry": 0.0, "Vzz_axis": "along c (towards a neighbouring N)", "isotope": "11B", "quadrupole_coupling_size_MHz": 1.47, "highest_NQR_line_MHz": 0.737}, "N1": {"Vzz_1e21_V_per_m2": 0.95, "asymmetry": 0.0, "isotope": "14N", "quadrupole_coupling_size_MHz": 0.469, "highest_NQR_line_MHz": 0.352}, "N2": {"Vzz_1e21_V_per_m2": -1.22, "asymmetry": 0.0, "isotope": "14N", "quadrupole_coupling_size_MHz": 0.605, "highest_NQR_line_MHz": 0.454}}}, "structure": {"cell": {"a": 3.461, "c": 20.078}, "sites": [["Y", "2a", 0, 0, 0], ["Y", "4e", 0, 0, 0.3764], ["Ni", "4d", 0, 0.5, 0.25], ["B", "4e", 0, 0, 0.1895], ["N", "2b", 0, 0, 0.5], ["N", "4e", 0, 0, 0.1167]], "relaxed_in": "r²SCAN", "starting_structure": "a calculated one from the Alexandria database"}, "ground_state": {"method": "r²SCAN", "program": "our DFT code", "energy_above_hull_meV_per_atom": 0, "magnetic_order": "none"}, "notes_on_the_results": {"notes": ["By Löwdin's projections, B's p orbital along the axis of Vzz holds 0.90 electrons, and the two across it 0.86 each on average. These counts move charge from anions to cations, so they compare only between sites with like neighbours, and to about 0.03 electron. In our tests an imbalance of under 0.2 electron followed the gradient poorly.", "At Y1, Y2, Ni, N1 and N2, a coarser mesh of k-points may change the gradient by up to a quarter, or by 0.04 × 10²¹ V/m² where it is small."]}, "run_times": {"this_property": ["Our DFT code, r²SCAN single point with electric field gradients (10 atoms, 3,200 k-points): 16 s on 16 vCPUs (AMD EPYC).", "Our DFT code, r²SCAN single point with electric field gradients (10 atoms, 1,600 k-points): 29 s on 4 vCPUs (AMD EPYC).", "Our DFT code, r²SCAN single point (10 atoms, 800 k-points): 23 s on 4 vCPUs (AMD EPYC).", "Together these used 7.7 vCPU-minutes."]}}